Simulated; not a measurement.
{"formula": "Nb2RhIr5", "space_group": "Pbam", "property": "plasma frequency and Fermi velocity", "method": {"name": "r²SCAN", "program": "The DFT code and BoltzTraP2 26.3.1", "known_error": "In our tests on 28 metals, its plasma frequencies missed the measured ones by 13% in the median and were mostly too high, most of all in the magnets Fe and FeSn, at 1.7 and 2.6 times the measured."}, "notes": ["BoltzTraP2 interpolated the bands from 2652 irreducible k-points. The sums over the Fermi surface are at 300 K, without spin–orbit coupling. The plasma frequency is Drude's, unscreened. All electrons are taken to have one mean free path λ, which isn't calculated. Correlations that make electrons heavier are left out."], "values": {"plasma_frequency_eV": 4.84, "rms_fermi_velocity_1e5_m_per_s": 6.42, "resistivity_times_mean_free_path_1e-16_ohm_m2": 14.6, "lowest_plasma_frequency_eV": 4.33, "highest_plasma_frequency_eV": 5.18, "resistivity_times_mean_free_path_along_best_axis_1e-16_ohm_m2": 13.0, "resistivity_times_mean_free_path_along_worst_axis_1e-16_ohm_m2": 18.0}, "structure": {"cell": {"a": 5.502, "b": 11.01, "c": 3.899}, "sites": [["Nb", "4g", 0.2499, 0.1247, 0], ["Rh", "2b", 0, 0, 0.5], ["Ir", "2d", 0, 0.5, 0.5], ["Ir", "4g", 0.2502, 0.3748, 0], ["Ir", "4h", 0.0007, 0.749, 0.5]], "relaxed_in": "r²SCAN", "starting_structure": "a calculated one from the Alexandria database"}, "ground_state": {"method": "r²SCAN", "program": "dft", "energy_above_hull_meV_per_atom": 6, "magnetic_order": "none"}, "notes_on_the_results": {"notes": ["The plasma frequency is 5.18 eV along c, 4.98 along a and 4.33 along b, with a root mean square of 4.84. On their own k-mesh, these sums have 0.32 states per eV and atom at the Fermi level.", "The resistivity times λ is 13.0 × 10⁻¹⁶ Ω m² along c, 13.6 along a and 18.0 along b, with a harmonic mean of 14.6."]}, "run_times": {"this_property": ["r²SCAN single point with band energies, 13 runs (16 atoms, 180 k-points): from 15 s (bands at 64 k-points) to 68 s (bands at 663 k-points) on 16 vCPUs (Intel Xeon), summing to 10 min.", "BoltzTraP2, band interpolation and Boltzmann transport, 5 runs (16 atoms): from 7 s (11 bands, 64 irreducible k-points) to 51 s (12 bands, 2,652 irreducible k-points) on 4 vCPUs (Intel Xeon), summing to 87 s.", "Together these used 2.8 vCPU-hours."]}}